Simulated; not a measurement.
{"formula": "ScNi5", "space_group": "Cmmm", "property": "orbital make-up of the electronic states", "method": {"name": "r²SCAN, with Löwdin's projections of the states", "program": "our DFT code", "known_error": "In our tests on 61 crystals, our DFT code and VASP agreed within 0.05 eV on a centre and 1 point on a share nine times in ten, but another choice of orbitals often changes a share by 10 to 60% of itself, and typically moves a centre by 0.1 eV, or by 0.3 for an early metal's d and 0.7 for a metal's p."}, "notes": ["Our DFT code projects the states on free atoms' orbitals, made orthogonal by Löwdin's method, and our own script averages over energy, so counts and shares are approximate.", "A shell's centre is the mean energy of the middle 80% of its filled states, over all its element's atoms, and its marks are the means around their 10% and 90% points. Its count includes its share of the bonds, so a formally empty shell has one too.", "Energies are from the Fermi level, and states are counted down to −12 eV, or −17 for Sc 3d. A shell may have gaps between its marks, so its centre is a mean and needn't be a level. Weight in a distant band can pull a mark far out, and the centre too.", "Densities of states are of both spins, and are converged to about 5%, except beside narrow peaks and in dips. Those at the Fermi level are averaged over about 0.1 eV, so beside a steep edge they take in its tail.", "The rest of the states lies in shells that aren't named, such as most elements' outer s, or in no orbital, as between the atoms. Most metals' empty p shells aren't projected on, so their neighbours' counts and shares take in part of that weight.", "The d shell of Sc is wide enough to take in part of the neighbours' states, so its weight in the filled states and at the Fermi level can be too high.", "The remaining notes are on the crystal's structure and ground state.", "r²SCAN can give a metal moments that are too large, or that the real one lacks, and can choose the wrong order."], "caution": "The crystal's structure or ground state is in some doubt; see the notes after the results.", "values": {"filled_shells": {"Sc 3d": {"electrons_per_atom": 2.1, "centre_eV": -2.69, "lower_mark_eV": -4.6, "upper_mark_eV": -0.9}, "Ni 3d": {"electrons_per_atom": 8.8, "centre_eV": -2.07, "lower_mark_eV": -3.7, "upper_mark_eV": -0.7}}, "states_at_the_fermi_level_per_eV_per_atom": 0.71, "mean_states_per_eV_per_atom_in_ranges_from_the_fermi_level": {"−1.5 to 0 eV": 1.79, "−0.3 to 0 eV": 0.88, "0 to 0.3 eV": 0.84, "0 to 1.5 eV": 0.53}, "shares_at_the_fermi_level_percent": {"Ni 3d": 85, "Sc 3d": 4, "the rest": 11}, "states_at_the_fermi_level_per_eV_per_atom_of_its_element": {"Sc 3d": 0.18, "Ni 3d": 0.73}}, "structure": {"cell": {"a": 3.612, "b": 10.843, "c": 3.617}, "sites": [["Sc", "2a", 0, 0, 0], ["Ni", "2c", 0.5, 0, 0.5], ["Ni", "4i", 0, 0.3281, 0], ["Ni", "4j", 0, 0.176, 0.5]], "relaxed_in": "r²SCAN", "starting_structure": "a calculated one from the Alexandria database"}, "ground_state": {"method": "r²SCAN", "program": "our DFT code", "energy_above_hull_meV_per_atom": 71, "magnetic_order": "ferromagnetic"}, "notes_on_the_results": {"notes": ["Within 1.5 eV of the Fermi level the density of states, per eV and atom and averaged over about 0.1 eV, is highest (2.86) at the lower end of that range. Within 1.5 eV of the Fermi level it is lowest (0.36) at +0.80 eV.", "The remaining notes are on the crystal's structure and ground state.", "Another structure of this formula, a measured one (COD 1523295) in space group P6/mmm, lies 58 meV per atom below the crystal."]}, "run_times": {"this_property": ["Our DFT code, r²SCAN single point with density of states (6 atoms, 10×10×10 k-mesh, 6,498-point k-mesh for the density of states, spin-polarised): 60 s on 16 vCPUs (Intel Xeon)."]}}